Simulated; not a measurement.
{"formula": "Ni3Rh2B2", "space_group": "C2/m", "property": "plasma frequency and Fermi velocity", "method": {"name": "r²SCAN", "program": "The DFT code and BoltzTraP2 26.3.1", "known_error": "In our tests on 28 metals, its plasma frequencies missed the measured ones by 13% in the median and were mostly too high, most of all in the magnets Fe and FeSn, at 1.7 and 2.6 times the measured."}, "notes": ["BoltzTraP2 interpolated the bands from 2018 irreducible k-points. The sums over the Fermi surface are at 300 K, without spin–orbit coupling. The plasma frequency is Drude's, unscreened. All electrons are taken to have one mean free path λ, which isn't calculated. Correlations that make electrons heavier are left out."], "structure": {"cell": {"a": 8.263, "b": 2.83, "c": 6.524, "beta": 113.13}, "sites": [["Ni", "2a", 0, 0, 0], ["Ni", "4i", 0.1186, 0, 0.4287], ["Rh", "4i", 0.3364, 0, 0.2004], ["B", "4i", 0.344, 0, 0.7628]], "relaxed_in": "r²SCAN", "starting_structure": "a calculated one from the Alexandria database"}, "values": {"plasma_frequency_eV": 3.9, "rms_fermi_velocity_1e5_m_per_s": 2.55, "resistivity_times_mean_free_path_1e-16_ohm_m2": 9.38, "lowest_plasma_frequency_eV": 3.62, "highest_plasma_frequency_eV": 4.13, "resistivity_times_mean_free_path_along_best_axis_1e-16_ohm_m2": 8.97, "resistivity_times_mean_free_path_along_worst_axis_1e-16_ohm_m2": 9.96}, "ground_state": {"method": "r²SCAN", "program": "dft", "energy_above_hull_meV_per_atom": 36, "magnetic_order": "none"}, "notes_on_the_results": {"notes": ["The plasma frequency is 4.13 eV at 8° from a, 3.94 along b and 3.62 at 8° from the normal to the ab plane, with a root mean square of 3.90. On their own k-mesh, these sums have 0.90 states per eV and atom at the Fermi level.", "The resistivity times λ is 8.97 × 10⁻¹⁶ Ω m² along b, 9.26 at 4° from the normal to the bc plane and 9.96 at 4° from c, with a harmonic mean of 9.38."]}, "run_times": {"this_property": ["r²SCAN single point with band energies, 7 runs (7 atoms, 735 k-points): from 10 s (bands at 320 k-points) to 14 s (bands at 672 k-points) on 16 vCPUs (AMD EPYC), summing to 88 s.", "BoltzTraP2, band interpolation and Boltzmann transport, 3 runs (7 atoms, 7 bands): from 5 s (765 irreducible k-points) to 20 s (2,018 irreducible k-points) on 4 vCPUs (AMD EPYC), summing to 31 s.", "Together these used 26 vCPU-minutes."]}}